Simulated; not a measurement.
{"formula": "BaAl4S7", "space_group": "Pmn2_1", "property": "elastic stiffness", "method": {"name": "r²SCAN, from the stresses under strains of about 1% with the atoms relaxed, at 0 K", "program": "dft", "known_error": "In our tests of r²SCAN on semiconductors and insulators without moments, the bulk modulus was typically 6% from the measured one (167 crystals), and the shear modulus 4%, mostly too high (57)."}, "notes": ["The constants are the independent ones, in Voigt's notation, with x along a and y in the plane of a and b.", "The first three moduli are a polycrystal's, as Hill's means of Reuss's and Voigt's bounds, and they give the sound speeds and the Debye temperature. The hydrostatic bulk modulus is a single crystal's, in the limit of zero pressure. The minimum conductivity is Cahill's estimate of what vibrations alone would carry in the same solid fully disordered, at high temperature, and isn't the crystal's.", "An elastically stable crystal can still have unstable vibrations.", "The remaining notes are on the crystal's structure and ground state.", "The gap in r²SCAN is typically 20 to 30% too narrow, by our tests."], "values": {"bulk_modulus_GPa": 35.2, "shear_modulus_GPa": 20.8, "young_modulus_GPa": 52.1, "poisson_ratio": 0.25, "elastically_stable": true, "elastic_constants_GPa": {"C11": 58.9, "C12": 22.0, "C13": 17.3, "C22": 72.8, "C23": 15.1, "C33": 77.7, "C44": 20.3, "C55": 18.7, "C66": 15.8}, "density_g_per_cm3": 2.82, "hydrostatic_bulk_modulus_GPa": 35.1, "bulk_modulus_bounds_GPa": [35.1, 35.4], "shear_modulus_bounds_GPa": [20.3, 21.3], "universal_anisotropy_index": 0.26, "bulk_over_shear_modulus": 1.69, "young_moduli_along_x_y_z_GPa": [50.1, 63.6, 71.5], "linear_compressibilities_along_x_y_z_per_TPa": [11.2, 8.54, 8.71], "longitudinal_sound_speed_km_per_s": 4.72, "transverse_sound_speed_km_per_s": 2.71, "mean_sound_speed_km_per_s": 3.01, "debye_temperature_K": 315, "minimum_lattice_thermal_conductivity_W_per_m_K": 0.7}, "structure": {"cell": {"a": 14.909, "b": 6.253, "c": 5.925}, "sites": [["Ba", "2a", 0, 0.1561, 0], ["Al", "4b", 0.1194, 0.6708, 0.4007], ["Al", "4b", 0.2479, 0.1848, 0.4175], ["S", "2a", 0, 0.8556, 0.515], ["S", "4b", 0.1168, 0.3282, 0.5056], ["S", "4b", 0.1193, 0.694, 0.0231], ["S", "4b", 0.2511, 0.1672, 0.0284]], "relaxed_in": "r²SCAN", "starting_structure": "a measured one from the Crystallography Open Database"}, "ground_state": {"method": "r²SCAN", "program": "dft", "energy_above_hull_meV_per_atom": 0, "magnetic_order": "none"}, "run_times": {"this_property": ["r²SCAN relaxation in a fixed cell for the elastic constants, 7 runs (24 atoms, 32 k-points): from 30 s (3 steps) to 84 s (7 steps) on 16 vCPUs, summing to 6.2 min."]}}